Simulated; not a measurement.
{"compound": "Si2H6S", "formula": "H6SSi2", "g_per_mol": 94.3, "smiles": "[SiH3]S[SiH3]", "crystal": "The start is a measured structure (Barrow and Ebsworth, 1982, Journal of the Chemical Society. Dalton Transactions, Inorganic Chemistry (1972-) 1982 211; COD 4031377). As it's used here, it's in Pbcn and is made of molecules, with 8 H6SSi2 in a primitive cell.", "method": "Plane-wave PAW DFT in VASP 6.6.1, at 520 eV, without spin–orbit coupling. rev-vdW-DF2 relaxed the crystal, with its cell and in its starting symmetry unless a mode at Γ proved clearly unstable, and the free molecule. r²SCAN-D4, r²SCAN+rVV10 and, in all but the dearest crystals, PBE0-D4 are single points on those structures. The compound is taken to stay this crystal and to evaporate whole: melting, other crystal forms, the loss of a ligand and decomposition weren't calculated, so a value doesn't show that it can be sublimed. Each molecule is in a cube that keeps it over 9 Å from its images, with a dipole correction. The crystal's k-mesh is 2×2×1 for its energies, in a primitive cell of 7.9×8.6×14.5 Å. PBE0's exact exchange is cut off at 7 Å in both phases. No larger or smaller molecule was tried in the vapour. Every method shares rev-vdW-DF2's harmonic vibrations. The crystal has no thermal expansion or disorder, which overstates the entropy of sublimation and the pressure. The gas is ideal, with one conformer and any mirror image. Above its melting point the real pressure is the liquid's, which is lower. The vibrations come from finite differences, of 0.007 Å in the gas and 0.015 Å in the crystal, in a cell of 144 atoms at one k-point, with Phonopy and no dipole–dipole correction. Imaginary modes count as real, and none as under 8 cm⁻¹. By our own approximation, each group that can turn has a weak further spring, so that its entropy tends to a free rotor's and doesn't grow without limit.", "known_errors": ["In a check against measurements, rev-vdW-DF2 met our marks for enthalpies and temperatures, but missed our mark for changes between like compounds. They're mostly halides, carbonyls, cyclopentadienyls and β-diketonates, with no amide or alkoxide. Some vibrations, single points and gases' shapes were redone after its first scores.", "On 69 measured crystals the enthalpy's mean error was 13% in rev-vdW-DF2, 13% in r²SCAN-D4, 19% in r²SCAN+rVV10 and 11% in PBE0-D4, with biases of +8%, +3%, +17% and +3%. Part of that is the measurements', as two of one compound differ by 13% on average, in the 39 that have several. In rev-vdW-DF2 the change between 92 like pairs was off by 14 kJ/mol (81% of its mean size), with the right sign in 40 of the 53 changes of 10 kJ/mol or more.", "On 29, the kelvins at which a measured pressure is reached were off by 8%, 12%, 8% and 12%, in that order of methods, and the pressures by a mean 1.0, 1.6, 1.0 and 1.7 powers of ten. For the 16 metal-organics, hypothetical packings included, log10 of the calculated pressure over the measured one averaged +1.2, +1.9, +0.1 and +2.4, and 9 M(acac)3's entropies of sublimation were 12 to 20% too high, which r²SCAN+rVV10's high enthalpies offset.", "Hypothetical packings were off by 24% in 25 enthalpies and 15% in 6 temperatures, in rev-vdW-DF2. The worst temperature, ZrBr4's, was off by -44%.", "A second DFT program, our DFT code, repeated 44 early crystals' static energies on the same structures. It differed by a mean 1.5% in r²SCAN+rVV10, but was always lower in rev-vdW-DF2: by 4 to 7% for compounds with carbon, and by up to 18% for halides.", "In small crystals, 680 eV (six tested) or finer grids (five) moved the static energies by 0.6% at most. Another 3 Å on the least vacuum and the mesh's least repeat (eleven) moved them by up to 0.3%, or 2% in SbI3. A larger cell for the vibrations moved six crystals' entropies by up to 1.6%, and their lowest optical modes by up to 7%, but in 39 whose first cell had forces of over 0.04 eV/Å it moved the entropy by up to 6%, and in 17 of those a low mode by 10 to 58%. ", "For a random 30 early molecules of over 35 atoms, a longer search of the gas's shapes, from another seed, gained at most 0.6 kJ/mol (0.3% of the static energy). "], "spin": {"net_unpaired_electrons": "0", "about": "No other spin of the crystal's own molecule was calculated."}, "sublimation": [{"change": "Si2H6S, crystal → Si2H6S, gas", "static_energy_kJ_per_mol": {"rev-vdW-DF2": 57.7, "r²SCAN-D4": 48.4, "r²SCAN+rVV10": 52.0, "PBE0-D4": 57.6, "range": "9.3 kJ/mol, 17% of their mean size"}, "enthalpy_at_298_K_kJ_per_mol": {"rev-vdW-DF2": 52.1, "r²SCAN-D4": 42.9, "r²SCAN+rVV10": 46.5, "PBE0-D4": 52.1, "range": "9.2 kJ/mol, 19% of their mean size"}, "entropy_at_298_K_and_1_bar_J_per_mol_K": 178, "zero_point_change_kJ_per_mol": -3.8}], "vapour_pressure_over_the_crystal": {"°C": [-100, -50, 0, 25], "log10_Pa": {"r²SCAN-D4": [1.2, 4.2, 6.1, 6.8], "r²SCAN+rVV10": [0.1, 3.4, 5.4, 6.1]}, "K_at_which_it_is_133_Pa_(1_Torr)": {"rev-vdW-DF2": 224, "r²SCAN-D4": 186, "r²SCAN+rVV10": 201, "PBE0-D4": 224, "range": "38 K, 18% of their mean size"}}, "parts_of_the_first_static_energy_kJ_per_mol": {"parting_the_rigid_molecules_in_rev-vdW-DF2": 59.5, "their_relaxing_in_the_gas_in_rev-vdW-DF2": -1.8, "the_D4_term_of_r²SCAN-D4": 27.6, "the_D4_term_of_PBE0-D4": 55.6}, "in_rev-vdW-DF2": {"mean_bonds_Å": {"measured": {"Si–S": 2.142}, "relaxed_crystal": {"Si–S": 2.168}, "gas": {"Si–S": 2.148}}, "crystal": {"stability": "In its first symmetry it had an imaginary mode at Γ, so it was pushed along that and relaxed again. That gained under 0.1 kJ/mol, so the first form was kept.", "density_g_per_cm3": 1.26, "short_contacts_between_molecules_Å": {"S···Si": 3.43, "Si···Si": 4.07, "Si···H": 3.12}, "lowest_optical_modes_at_Γ_cm-1": "25i 22i 27 35 41 45 46 49 49 53 53 55", "space_group": "Pbcn", "hall_symbol": "-P 2n 2ab", "cell_Å_and_degrees": [7.918, 14.529, 8.639, 90.0, 90.0, 90.0], "fractional_sites": "S 0.2693 0.1225 0.4158; Si 0.0781 0.2182 0.4953; Si 0.2564 0.0283 0.6101; H 0.0716 0.2907 0.3740; H 0.1303 0.2561 0.6486; H 0.9135 0.1686 0.5104; H 0.0778 0.9984 0.6308; H 0.3172 0.0764 0.7524; H 0.3688 0.9499 0.5689"}, "gas": {"Si2H6S": {"search": "The learned potential OrbMol-v2 relaxed 16 shaken starts, with any groups turned, and no other isomer tried. DFT relaxed the shape that it has in the crystal's start, and the potential's lowest. They ended within 0.3 kJ/mol.", "dipole_D": 0.82, "symmetry_within_0.3_Å": {"symmetry_number": 2}, "lowest_modes_cm-1": "31 96 130 468 497 577 601 613 656 876 908 908", "structure_Å": "S -0.267 -0.820 0.391; Si 1.123 -0.406 -1.195; Si -0.865 1.199 0.817; H 0.441 0.274 -2.334; H 1.655 -1.726 -1.629; H 2.235 0.464 -0.712; H 0.306 2.022 1.240; H -1.856 1.109 1.924; H -1.489 1.832 -0.382"}}}, "run_times": ["r²SCAN single point on a molecule, to choose its spin, in VASP (9 atoms): 27 s on 16 vCPUs (AMD EPYC).", "rev-vdW-DF2 relaxation of a crystal and its cell in VASP, 2 runs (72 atoms): 154 to 218 s each on 16 vCPUs (AMD EPYC, Intel Xeon).", "rev-vdW-DF2 force constants of a crystal by finite differences in VASP (144 atoms): 2,882 s on 16 vCPUs (AMD EPYC).", "phonons and free energies from the force constants, in Phonopy (72 atoms): 3 s on 4 vCPUs (Intel Xeon).", "single points on a crystal, up to r²SCAN+rVV10, in VASP (72 atoms): 169 s on 16 vCPUs (AMD EPYC).", "single points on a crystal, up to PBE0, in VASP (72 atoms): 216 s on 16 vCPUs (AMD EPYC).", "rev-vdW-DF2 single point on a molecule in its crystal's shape, in VASP (9 atoms): 47 s on 16 vCPUs (AMD EPYC).", "a search of a molecule's shapes, with the learned potential OrbMol-v2 (9 atoms): 16 s on 8 vCPUs (AMD EPYC).", "rev-vdW-DF2 relaxation of a molecule in VASP, 2 runs (9 atoms): 162 to 193 s each on 16 vCPUs (AMD EPYC).", "rev-vdW-DF2 force constants of a molecule by finite differences in VASP (9 atoms): 732 s on 16 vCPUs (AMD EPYC).", "single points on a molecule, up to r²SCAN+rVV10, in VASP (9 atoms): 205 s on 16 vCPUs (AMD EPYC).", "single points on a molecule, up to PBE0, in VASP (9 atoms): 58 s on 16 vCPUs (AMD EPYC)."]}